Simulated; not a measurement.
{"formula": "La2NiIr2", "space_group": "Immm", "property": "plasma frequency and Fermi velocity", "method": {"name": "r²SCAN", "program": "The DFT code and BoltzTraP2 26.3.1", "known_error": "In our tests on 28 metals, its plasma frequencies missed the measured ones by 13% in the median and were mostly too high, most of all in the magnets Fe and FeSn, at 1.7 and 2.6 times the measured."}, "notes": ["BoltzTraP2 interpolated the bands from 2293 irreducible k-points. The sums over the Fermi surface are at 300 K, without spin–orbit coupling. The plasma frequency is Drude's, unscreened. All electrons are taken to have one mean free path λ, which isn't calculated. Correlations that make electrons heavier are left out."], "structure": {"cell": {"a": 4.28, "b": 5.672, "c": 8.653}, "sites": [["La", "4i", 0, 0, 0.3047], ["Ni", "2b", 0, 0.5, 0.5], ["Ir", "4g", 0, 0.242, 0]], "relaxed_in": "r²SCAN", "starting_structure": "a calculated one from the Alexandria database"}, "values": {"plasma_frequency_eV": 3.1, "rms_fermi_velocity_1e5_m_per_s": 4.28, "resistivity_times_mean_free_path_1e-16_ohm_m2": 23.1, "lowest_plasma_frequency_eV": 2.42, "highest_plasma_frequency_eV": 3.69, "resistivity_times_mean_free_path_along_best_axis_1e-16_ohm_m2": 16.9, "resistivity_times_mean_free_path_along_worst_axis_1e-16_ohm_m2": 36.8}, "ground_state": {"method": "r²SCAN", "program": "dft", "energy_above_hull_meV_per_atom": 43, "magnetic_order": "none"}, "notes_on_the_results": {"notes": ["The plasma frequency is 3.69 eV along a, 3.06 along c and 2.42 along b, with a root mean square of 3.10. On their own k-mesh, these sums have 0.42 states per eV and atom at the Fermi level.", "The resistivity times λ is 16.9 × 10⁻¹⁶ Ω m² along a, 22.9 along c and 36.8 along b, with a harmonic mean of 23.1."]}, "run_times": {"this_property": ["r²SCAN single point with band energies, 5 runs (5 atoms, 576 k-points): from 17 s (bands at 136 k-points) to 28 s (bands at 320 k-points) on 4 vCPUs (AMD EPYC), summing to 1.9 min.", "r²SCAN single point with band energies, 3 runs (5 atoms, 576 k-points): from 13 s (bands at 820 k-points) to 18 s (bands at 1,146 k-points) on 16 vCPUs (AMD EPYC), summing to 49 s.", "BoltzTraP2, band interpolation and Boltzmann transport, 4 runs (5 atoms, 4 bands): from 4 s (136 irreducible k-points) to 33 s (2,293 irreducible k-points) on 4 vCPUs (AMD EPYC), summing to 48 s.", "Together these used 24 vCPU-minutes."]}}